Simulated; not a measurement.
{"formula": "AlGeP", "space_group": "P3m1", "property": "point defect", "of": {"defect": "Ge vacancy", "site": ["Ge", "1c", "2/3", "1/3", 0.6521]}, "method": {"name": "DD-RSH-CAM supercell at one k-point, with the atoms held where r²SCAN left them after a search in PBEsol, and corrected for its size", "program": "VASP 6.6.1, with our DFT code for the band gap and the permittivities, our DFT code for the step to the valence-band top, and pydefect 0.10.1 for the correction", "known_error": "This sort of defect wasn't checked systematically, but donors' levels deeper than 0.1 eV were 0.4 eV from measured ones on average, and anion vacancies' 0.2 eV. Any check of this hybrid's levels against measurement, here or in the notes, used r²SCAN's step from the supercell's highest filled level to the valence-band top. None was repeated with the hybrid's own step, which is used here. That step is calculated in our DFT code, and is taken to be the same in VASP."}, "caution": "Some of these results are doubtful; see the notes after them.", "structure": {"cell": {"a": 3.92, "c": 9.641}, "sites": [["Al", "1a", 0, 0, 0], ["Al", "1b", "1/3", "2/3", 0.3268], ["Ge", "1a", 0, 0, 0.7411], ["Ge", "1c", "2/3", "1/3", 0.6521], ["P", "1b", "1/3", "2/3", 0.0816], ["P", "1c", "2/3", "1/3", 0.4067]], "relaxed_in": "r²SCAN", "starting_structure": "a calculated one from the Alexandria database"}, "values": {"host_band_gap_eV": 1.32, "stable_charges": [0, -1, -2], "further_charges_may_be_stable": true, "transition_levels": [{"charges": "0/-1", "above_valence_band_eV": 0.85, "below_conduction_band_eV": 0.47}, {"charges": "-1/-2", "above_valence_band_eV": 1.31, "below_conduction_band_eV": 0.01}]}, "ground_state": {"method": "r²SCAN", "program": "our DFT code", "energy_above_hull_meV_per_atom": 63, "magnetic_order": "none"}, "notes_on_the_results": {"notes": ["Charges from +2 to −2 were calculated, in a supercell of 54 atoms whose images lie 11.8 Å apart. There, at one mean-value k-point, away from Γ, VASP relaxed 17 defect structures with PBEsol, and then, with r²SCAN, the best at each charge that the defect held. A relaxation stops, often at its first step in the second functional, once it is predicted to gain under 4 meV more in the first or 8 meV in the second, and that gain is counted. One that runs out of steps may have up to 50 meV left. The size correction (after Kumagai and Oba) uses a static permittivity of 11.3 to 11.4 by axis. Of two sites it is on the one that is lowest at a charge of 0, by 0.20 eV in PBEsol. Its other charges were started only there, and on another site its levels may differ.", "VASP then ran DD-RSH-CAM on four of the defect's structures and on the perfect cell, with the atoms held. Those are the states that were stable in r²SCAN or might become so, and the hybrid hasn't tested any other charge. The valence-band top is the perfect cell's highest level, moved by DD-RSH-CAM's own step from its k-point to the true top, and the gap of 1.3 eV is DD-RSH-CAM's by our DFT code. The step from the perfect cell's highest filled level to the valence-band top is 0.24 eV, by two DD-RSH-CAM runs in our DFT code on r²SCAN's structures: the perfect supercell at its one k-point, and the crystal's own cell on a k-mesh. Having only one k-point shifts that level, usually downwards through the exact exchange, and counting the step from it cancels that error. DD-RSH-CAM's share of exact exchange falls from 100% at short range to 10% at long range, which is the inverse of the crystal's electronic permittivity, and is half way between at 0.4 Å.", "As the Fermi level rises through the gap, the defect's charge seems to go from 0 to −1, then −2. (0/−1) lies 0.85 eV above the valence-band top and 0.47 eV below the conduction-band bottom. (−1/−2) lies 1.31 eV above the valence-band top and 0.01 eV below the conduction-band bottom. No positive state was found to be stable in the gap (though the crossing (+1/0) lies only 0.02 eV inside the valence band).", "Counting from the valence-band top, the study from r²SCAN's energies, in HSE06's gap of 1.3 eV, has (0/−1) at 0.75 eV; (−1/−2) at 1.24 eV. That puts (0/−1) 0.54 eV and (−1/−2) 0.05 eV below HSE06's conduction-band bottom.", "At a charge of 0, its nearest P (at first 2.37 Å away) moves about 0.15 Å inwards, and its 3 nearest Ge (at first 2.42 Å away) move about 0.05 Å inwards. At a charge of −1, with one unpaired electron and 49% of the atoms' spin on one Ge, its nearest P (at first 2.37 Å away) moves about 0.1 Å inwards, and its 3 nearest Ge (at first 2.42 Å away) move about 0.2 Å inwards. At a charge of −2, its nearest P (at first 2.37 Å away) moves about 0.05 Å inwards, and its 3 nearest Ge (at first 2.42 Å away) move about 0.4 Å inwards.", "That near the conduction-band bottom, and at so high a charge, (−1/−2) may not lie in the gap at all, given the error of the correction for the cell's size.", "The study in r²SCAN has these doubts, which the hybrid hasn't tested. A separate search, for the crystal's doping limits, found this defect lower, with a formation energy at the valence-band top of 1.79 eV at a charge of +2 and 2.00 eV at +1, though perhaps on another site. So a stable charge or a level may be missing or wrong here.", "The remaining notes are on the crystal's structure and ground state.", "At its size, the gap in r²SCAN is typically 20 to 40% too narrow, by our tests, and can be under half the real one."]}, "run_times": {"this_property": ["Our DFT code, r²SCAN DFPT permittivity and Born charges with their ground state (6 atoms, 243 k-points, 1,125-point k-mesh for the density and further k-points of its own for the field's response): 33 s on 16 vCPUs (AMD EPYC).", "Our DFT code, RPA@r²SCAN dielectric matrix at one q-point with its ground state (6 atoms, 4 k-points, 1,152 empty bands, 150 eV screening cutoff): 7 s on 16 vCPUs (AMD EPYC).", "Our DFT code, DD-RSH-CAM single point (6 atoms, 144 k-points): 29 s on 16 vCPUs (AMD EPYC).", "Our DFT code, r²SCAN single point (6 atoms, 72 k-points): 6 s on 4 vCPUs (AMD EPYC).", "Our DFT code, HSE06 single point (6 atoms, 144 k-points): 27 s on 16 vCPUs (AMD EPYC).", "Our DFT code, r²SCAN single point with band energies (6 atoms, 144 k-points, bands at 4 k-points): 5 s on 4 vCPUs (AMD EPYC).", "Our DFT code, r²SCAN DFPT Γ-point phonons, permittivity and Born charges with their ground state (6 atoms, 243 k-points, 1,125-point k-mesh for the density and further k-points of its own for the field's response): 39 s on 16 vCPUs (AMD EPYC).", "pydefect, finite-size charge corrections, 21 runs: 2 to 4 s each on 4 vCPUs, summing to 57 s.", "Our DFT code, DD-RSH-CAM single point of the perfect supercell for the step to the valence-band top (54 atoms, 1 k-point): 10 s on 16 vCPUs (Intel Xeon).", "Our DFT code, DD-RSH-CAM single point with band edges for the step to the valence-band top (6 atoms, 192 k-points): 8 s on 16 vCPUs (Intel Xeon).", "Its runs, timed or not, include those on the perfect crystal, and the semilocal search for the defect's structures."]}}